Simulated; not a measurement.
{"material": "amorphous Ge₅₀Sb₂₀Te₃₀", "nominal_atomic_percent": {"Ge": 50.0, "Sb": 20.0, "Te": 30.0}, "how_its_cells_were_made": "A learned potential (a NEP) cooled 6 melts of about 100 atoms (starting temperature 1200 K) at 0.7 K/ps, under 0.3 GPa, and another, PET-MAD, annealed them. VASP, in r²SCAN+rVV10 without spin, then relaxed each glass's atoms and volume at 0 K. The melts were cooled under a load, which was chosen to bring six trial glasses near their measured densities. So fast a quench leaves more disorder than a real glass has, and the composition may really crystallise or unmix.", "cells": 6, "density": {"method": "The volume that VASP's r²SCAN+rVV10 gave after the learned potential's quench.", "known_error": "It was about 4% under the measured density in 32 chalcogenide glasses and films.", "g_per_cm3": 5.57}, "thermal_conductivity": {"method": "Calculated by the harmonic theory of Allen and Feldman, in r²SCAN+rVV10 without spin, by our plane-wave PAW DFT code. That relaxed each cell's atoms again at its volume, to 0.003 eV/Å, and found its force constants by perturbation theory, at 300 eV and Γ. They were interpolated to 4×4×4 wavevectors. The long-ranged forces of the Born charges are left out in every cell, where the filled and empty levels at that k-point, which may be a defect's, lie within 0.5 eV, and the levels there are smeared by 0.05 eV. A mode's diffusivity sums its couplings to the others by the heat flux, and we gave that sum's delta function a Gaussian's standard deviation of 0.37 to 0.39 meV, which is four spacings of the lower half of the modes. The modes have Bose–Einstein statistics, and the structure is frozen at every temperature. Anharmonicity, the long free paths of sound waves, any electrons' heat and a film's interfaces are left out.", "known_error": "It usually reads low, and it failed its check on changes. For about 35 chalcogenide glasses and films at room temperature, it gave a median of about 0.75 of the measured value, and 0.6 to 1.15 for eight in ten. Most bulk selenides read about 0.7, as did Ge₂Sb₂Te₅, the best-measured film, while one laboratory's films and two Te-rich glasses mostly read high. It followed the changes among bulk Ge–Ga–Se glasses, but among like tellurides it did worse than assuming none. Other temperatures are unchecked, and many such glasses soften or crystallise below 600 K.", "numerical_tests": "In tests on about ten chalcogenide cells, another k-point moved the value at 300 K by up to 4%, and the recommended 500 eV by about 1% at most. Leaving out the Born charges' forces lowered it by 2 to 6%. VASP's force constants, with our own sum, gave 7% more in one cell. Twice the atoms moved GeSe₂'s by −1 ± 3%.", "at_300_k_w_per_m_k": 0.178, "its_standard_error_over_the_cells": 0.004, "by_cell_at_300_k_w_per_m_k": {"1": 0.174, "2": 0.172, "3": 0.167, "4": 0.182, "5": 0.177, "6": 0.194}, "thermal_diffusivity_at_300_k_mm2_per_s": 0.132, "by_temperature_w_per_m_k": {"100 K": 0.163, "150 K": 0.171, "200 K": 0.175, "250 K": 0.177, "300 K": 0.178, "400 K": 0.179, "500 K": 0.179, "600 K": 0.179}}, "minimum_thermal_conductivity": {"method": "Cahill and Pohl's formula, for comparison, with the speeds of sound from Voigt's averages of VASP's r²SCAN+rVV10 elastic constants. For those a learned potential proposed how the ions follow a strain.", "known_error": "It reads high. For about 35 chalcogenides, the value at 300 K was a median 1.3 times the measured one, and 1.1 to 2.1 for eight in ten. Such cells' Young's moduli average about 14% under the measured ones, so the speeds are probably a little low.", "longitudinal_and_transverse_speeds_km_per_s": [2.91, 1.6], "at_300_k_w_per_m_k": 0.35, "at_high_temperature_w_per_m_k": 0.36}, "thermodynamics": {"method": "Our harmonic sums over the same r²SCAN+rVV10 modes of our DFT code, at constant volume.", "known_error": "They weren't checked against measurements. They leave out anharmonicity, expansion, the glass transition and the configurational entropy.", "heat_capacity_j_per_g_k": {"100 K": 0.187, "150 K": 0.217, "200 K": 0.231, "250 K": 0.238, "300 K": 0.242, "400 K": 0.246, "500 K": 0.248, "600 K": 0.25}, "vibrational_entropy_at_300_k_j_per_k_and_mole_of_atoms": 43.0, "zero_point_energy_mev_per_atom": 23.6}, "vibrations": {"method": "Our sums over the same harmonic r²SCAN+rVV10 modes and Allen–Feldman diffusivities of our DFT code, with the cells pooled. A participation ratio is 1 where all atoms share a mode's energy equally.", "known_error": "They weren't checked against measurements. In four cells of various glasses, VASP's wavenumbers agreed within about 5 cm⁻¹ (root mean square). So small a cell describes the lowest band poorly, and overstates a localised mode's participation ratio.", "columns": ["per cent of the modes", "their mean diffusivity in mm²/s", "per cent of the conductivity at 300 K", "their mean participation ratio at Γ"], "by_wavenumber_per_cm": {"0 to 20": [1.5, 0.666, 7.7, 0.26], "20 to 40": [7.9, 0.331, 20.6, 0.37], "40 to 60": [13.4, 0.243, 25.7, 0.45], "60 to 80": [14.6, 0.19, 21.7, 0.49], "80 to 100": [9.4, 0.122, 8.9, 0.41], "100 to 120": [4.6, 0.089, 3.2, 0.26], "120 to 140": [6.4, 0.067, 3.3, 0.24], "140 to 160": [7.6, 0.055, 3.2, 0.24], "160 to 180": [6.9, 0.039, 2.0, 0.2], "180 to 200": [6.6, 0.025, 1.2, 0.15], "200 to 220": [7.4, 0.024, 1.3, 0.13], "220 to 240": [5.3, 0.018, 0.7, 0.11], "240 to 260": [4.5, 0.012, 0.4, 0.09], "260 to 280": [3.2, 0.008, 0.2, 0.07], "280 to 300": [0.8, 0.004, 0.0, 0.04], "300 to 320": [0.1, 0.0, 0.0, 0.03]}}, "run_times": ["r²SCAN+rVV10 relaxation, perturbation theory and Allen–Feldman sums in our DFT code, 6 runs (100 atoms): 813 to 1,067 s each on 16 vCPUs (AMD EPYC)."]}